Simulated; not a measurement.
{"formula": "YTiO3", "space_group": "Pnma", "property": "phonon spectrum", "method": {"name": "harmonic phonons by finite displacements in r²SCAN+U", "program": "The DFT code for the forces and phonopy 4.13 for the interpolation, with our own scripts for the force constants and sums", "known_error": "In our tests of r²SCAN on magnetic insulators, mostly with a U, the highest optical frequency at Γ, without any longitudinal shift, was typically 1% from the measured one and at worst 35% (17 crystals), and the entropy, which lacks the spins' part, up to 22% too low (4)."}, "notes": ["The force constants are from frozen waves at 8 distinct wavevectors, on a superlattice that is at least 10 Å across.", "The LO–TO splitting is from Born charges and ε∞ found by perturbation theory with PBEsol+U, on the crystal as relaxed in PBEsol+U, with a U of 4 eV on Ti, so the longitudinal modes and the highest frequency are less sure than the rest.", "The optical frequencies at Γ are without the shift of the longitudinal modes.", "The sums over the modes are given whether or not the crystal survives to each temperature, and leave out anharmonicity, thermal expansion and the spins' part.", "An instability between the calculated wavevectors could be missed, as could a weak one to a uniform strain.", "The Debye temperature is that of a Debye spectrum with the same mean frequency, and can lie far from the usual one, which rests on the sound waves.", "The dispersion's lines are in the reciprocal axes of the conventional cell, and run from Γ up to the wave that doubles the primitive cell. A point with * is interpolated, which is least sure for the lowest branches, and can make a real mode imaginary. At ζ = 0 the longitudinal modes have their shift for that direction.", "Wavevectors q are in the reciprocal axes of the conventional cell.", "The remaining notes are on the crystal's structure and ground state.", "r²SCAN+U can choose the wrong magnetic order, or give one to a crystal that really has none.", "A U can give moments to a compound with one d electron that really has none, as it does the metal SrVO₃, and VO₂, whose ions really pair."], "caution": "The crystal's structure or ground state is in some doubt; see the notes after the results.", "structure": {"cell": {"a": 5.725, "b": 7.613, "c": 5.332}, "sites": [["Y", "4c", 0.0749, 0.25, 0.4769], ["Ti", "4a", 0, 0, 0], ["O", "4c", 0.4553, 0.25, 0.625], ["O", "8d", 0.1894, 0.5585, 0.6903]], "relaxed_in": "r²SCAN+U (U = 1.4 eV on Ti)", "starting_structure": "a measured one from the Crystallography Open Database"}, "values": {"has_imaginary_modes": false, "highest_frequency_cm-1": 678, "optical_frequencies_at_gamma_cm-1": [110, 134, 141, 147, 148, 149, 157, 162, 164, 178, 201, 204, 217, 227, 234, 239, 268, 271, 275, 284, 297, 305, 306, 307, 309, 322, 322, 330, 341, 344, 353, 357, 358, 374, 377, 377, 415, 420, 421, 443, 445, 454, 479, 480, 484, 491, 509, 510, 512, 520, 522, 522, 538, 553, 614, 639, 643], "highest_longitudinal_frequency_at_gamma_cm-1": 678, "frequencies_at_zone_boundary_cm-1": {"q = (0, 1/2, 0)": [80, 80, 90, 90, 117, 117, 139, 139, 144, 144, 173, 173, 188, 188, 217, 217, 237, 237, 269, 269, 277, 277, 283, 283, 304, 304, 311, 311, 325, 325, 340, 340, 363, 363, 368, 368, 378, 378, 397, 397, 427, 427, 447, 447, 466, 466, 488, 488, 501, 501, 512, 512, 527, 527, 528, 528, 634, 634, 655, 655], "q = (1/2, 1/2, 0)": [95, 95, 95, 95, 122, 122, 122, 122, 166, 166, 166, 166, 211, 211, 211, 211, 257, 257, 257, 257, 274, 274, 274, 274, 295, 295, 295, 295, 332, 332, 332, 332, 356, 356, 356, 356, 386, 386, 386, 386, 409, 409, 409, 409, 474, 474, 474, 474, 511, 511, 511, 511, 537, 537, 537, 537, 649, 649, 649, 649], "q = (1/2, 0, 0)": [97, 97, 102, 102, 128, 128, 141, 141, 155, 155, 161, 161, 171, 171, 220, 220, 243, 243, 258, 258, 264, 264, 271, 271, 285, 285, 306, 306, 310, 310, 321, 321, 352, 352, 363, 363, 395, 395, 406, 406, 421, 421, 436, 436, 441, 441, 502, 502, 502, 502, 522, 522, 532, 532, 544, 544, 638, 638, 646, 646], "q = (0, 0, 1/2)": [100, 100, 105, 105, 113, 113, 125, 125, 151, 151, 171, 171, 192, 192, 237, 237, 239, 239, 248, 248, 252, 252, 290, 290, 299, 299, 305, 305, 322, 322, 333, 333, 341, 341, 369, 369, 385, 385, 385, 385, 422, 422, 426, 426, 457, 457, 491, 491, 506, 506, 516, 516, 533, 533, 549, 549, 643, 643, 650, 650], "q = (0, 1/2, 1/2)": [103, 103, 112, 112, 124, 124, 128, 128, 138, 138, 149, 149, 218, 218, 228, 228, 237, 237, 251, 251, 268, 268, 277, 277, 291, 291, 300, 300, 346, 346, 352, 352, 357, 357, 368, 368, 378, 378, 386, 386, 408, 408, 426, 426, 454, 454, 460, 460, 508, 508, 514, 514, 530, 530, 556, 556, 646, 646, 652, 652], "q = (1/2, 0, 1/2)": [105, 105, 107, 107, 125, 125, 130, 130, 147, 147, 181, 181, 202, 202, 217, 217, 223, 223, 241, 241, 242, 242, 273, 273, 279, 279, 311, 311, 331, 331, 333, 333, 357, 357, 362, 362, 416, 416, 422, 422, 422, 422, 423, 423, 445, 445, 486, 486, 513, 513, 520, 520, 527, 527, 560, 560, 616, 616, 640, 640], "q = (1/2, 1/2, 1/2)": [111, 111, 111, 111, 120, 120, 120, 120, 161, 161, 161, 161, 212, 212, 212, 212, 233, 233, 233, 233, 256, 256, 256, 256, 311, 311, 311, 311, 326, 326, 326, 326, 387, 387, 387, 387, 399, 399, 399, 399, 415, 415, 415, 415, 466, 466, 466, 466, 506, 506, 506, 506, 542, 542, 542, 542, 636, 636, 636, 636]}, "dispersion_cm-1": {"(ζ, 0, 0)": {"ζ = 0": [0, 0, 0, 110, 136, 141, 147, 148, 149, 157, 162, 164, 178, 201, 204, 217, 227, 239, 249, 271, 272, 275, 284, 297, 305, 307, 309, 309, 322, 322, 330, 341, 344, 353, 358, 361, 377, 377, 415, 420, 421, 431, 443, 445, 479, 480, 483, 484, 491, 509, 512, 520, 522, 522, 538, 553, 614, 639, 643, 668], "ζ = 1/4*": [53, 60, 106, 111, 125, 128, 141, 142, 143, 155, 161, 163, 178, 200, 213, 219, 220, 239, 248, 255, 268, 279, 283, 287, 290, 303, 306, 314, 316, 316, 326, 336, 337, 350, 362, 367, 382, 395, 408, 409, 422, 432, 433, 436, 459, 462, 489, 496, 503, 511, 515, 521, 522, 522, 544, 551, 621, 643, 644, 658], "ζ = 1/2": [97, 97, 102, 102, 128, 128, 141, 141, 155, 155, 161, 161, 171, 171, 220, 220, 243, 243, 258, 258, 264, 264, 271, 271, 285, 285, 306, 306, 310, 310, 321, 321, 352, 352, 363, 363, 395, 395, 406, 406, 421, 421, 436, 436, 441, 441, 502, 502, 502, 502, 522, 522, 532, 532, 544, 544, 638, 638, 646, 646]}, "(0, ζ, 0)": {"ζ = 0": [0, 0, 0, 110, 134, 141, 147, 148, 149, 157, 164, 178, 190, 204, 214, 217, 227, 234, 239, 268, 271, 275, 284, 297, 305, 306, 307, 309, 322, 330, 339, 344, 347, 353, 357, 358, 374, 377, 415, 420, 421, 443, 445, 454, 473, 479, 480, 484, 492, 509, 510, 512, 520, 522, 538, 553, 614, 639, 643, 656], "ζ = 1/4*": [40, 46, 73, 108, 125, 128, 134, 144, 153, 156, 158, 178, 197, 202, 202, 221, 227, 247, 252, 260, 272, 276, 286, 302, 304, 305, 306, 307, 327, 328, 336, 337, 352, 359, 365, 371, 373, 382, 396, 411, 416, 444, 451, 452, 466, 476, 485, 486, 491, 508, 509, 510, 515, 529, 534, 543, 622, 641, 646, 657], "ζ = 1/2": [80, 80, 90, 90, 117, 117, 139, 139, 144, 144, 173, 173, 188, 188, 217, 217, 237, 237, 269, 269, 277, 277, 283, 283, 304, 304, 311, 311, 325, 325, 340, 340, 363, 363, 368, 368, 378, 378, 397, 397, 427, 427, 447, 447, 466, 466, 488, 488, 501, 501, 512, 512, 527, 527, 528, 528, 634, 634, 655, 655]}, "(0, 0, ζ)": {"ζ = 0": [0, 0, 0, 110, 134, 141, 147, 148, 150, 157, 162, 164, 178, 201, 217, 227, 232, 234, 239, 268, 271, 275, 284, 297, 305, 306, 309, 322, 322, 324, 341, 341, 344, 353, 357, 358, 374, 377, 377, 415, 421, 443, 445, 454, 479, 480, 484, 491, 503, 510, 511, 512, 520, 522, 522, 553, 614, 639, 643, 678], "ζ = 1/4*": [55, 55, 105, 115, 121, 134, 134, 139, 139, 151, 155, 169, 188, 209, 212, 216, 228, 238, 248, 255, 274, 276, 288, 293, 293, 300, 311, 315, 320, 328, 334, 338, 348, 351, 356, 367, 372, 374, 388, 403, 416, 438, 439, 445, 457, 458, 480, 498, 505, 511, 516, 520, 521, 533, 536, 549, 622, 645, 646, 667], "ζ = 1/2": [100, 100, 105, 105, 113, 113, 125, 125, 151, 151, 171, 171, 192, 192, 237, 237, 239, 239, 248, 248, 252, 252, 290, 290, 299, 299, 305, 305, 322, 322, 333, 333, 341, 341, 369, 369, 385, 385, 385, 385, 422, 422, 426, 426, 457, 457, 491, 491, 506, 506, 516, 516, 533, 533, 549, 549, 643, 643, 650, 650]}}, "density_of_states": {"bin_width_cm-1": 40, "percent_of_modes": [0, 1, 6, 10, 5, 7, 9, 10, 9, 8, 8, 5, 8, 7, 0, 2, 5]}, "mean_frequency_cm-1": 339, "mean_frequency_by_element_cm-1": {"Y": 174, "Ti": 306, "O": 404}, "debye_temperature_of_the_mean_frequency_K": 649, "widest_gap_cm-1": 54, "branch_groups": [{"branches": 56, "range_cm-1": [0, 560], "kinetic_energy_percent": {"O": 58, "Y": 21, "Ti": 21}}, {"branches": 4, "range_cm-1": [614, 678], "kinetic_energy_percent": {"O": 91}}], "zero_point_energy_meV_per_atom": 63.0, "vibrational_free_energy_meV_per_atom": {"50 K": 63, "100 K": 62, "200 K": 54, "298 K": 38, "600 K": -47, "1000 K": -216}, "vibrational_entropy_J_per_K_mol_atoms": {"50 K": 0.8, "100 K": 3.9, "200 K": 11.8, "298 K": 18.9, "600 K": 34.1, "1000 K": 46.4}, "isochoric_heat_capacity_J_per_K_mol_atoms": {"50 K": 2.2, "100 K": 7.3, "200 K": 15.6, "298 K": 19.7, "600 K": 23.4, "1000 K": 24.4}, "isochoric_specific_heat_at_298_K_J_per_g_K": 0.532, "mean_on_site_force_constant_N_per_m": {"Y": 204, "Ti": 300, "O": 172}, "rms_displacement_along_one_axis_at_298_K_Å": {"Y": 0.07, "Ti": 0.06, "O": 0.078}, "rms_displacement_along_one_axis_at_0_K_Å": {"Y": 0.037, "Ti": 0.037, "O": 0.056}, "rms_displacement_by_axis_at_298_K_Å": {"Y": {"a": 0.064, "b": 0.075, "c": 0.071}, "Ti": {"a": 0.059, "b": 0.06, "c": 0.06}, "O": {"a": 0.077, "b": 0.081, "c": 0.077}}}, "measured": ["Measured: highest zone-centre phonon 650 cm⁻¹ (single crystal, 80 K, polarized Raman scattering)."], "ground_state": {"method": "r²SCAN+U", "program": "dft", "energy_above_hull_meV_per_atom": 0, "magnetic_order": "ferromagnetic"}, "notes_on_the_results": {"notes": ["The zone's boundary is listed only where a wave doubles the cell. The softest mode there has 56% of its kinetic energy on Y, 24% on O and 20% on Ti, and moves the atoms mostly along c.", "The forces are those of its calculated ferromagnetic order at 0 K.", "The remaining notes are on the crystal's structure and ground state.", "Only estimates put some other structures of this formula higher, so one may still be lower. They rest partly on a stored DFT result in the DFT code's r²SCAN+U+rVV10, shifted by a fit to the scale of the DFT code's r²SCAN+U, and partly on a structure that a learned potential relaxed, and DFT didn't."]}, "run_times": {"this_property": ["r²SCAN+U single point, 81 runs (spin-polarised): from 16 s (20 atoms, 128 k-points) to 3.4 min (40 atoms, 4×4×4 k-mesh) on 16 vCPUs, summing to 2.0 h.", "PBEsol+U single point, 5 runs (20 atoms, spin-polarised): from 7 s (24 k-points, light settings) to 37 s (180 k-points) on 4 vCPUs, summing to 87 s.", "PBEsol+U search for the lowest filling of the orbitals, 2 runs (20 atoms, 18 k-points, spin-polarised, light settings): 7 to 51 s each on 4 vCPUs.", "PBEsol+U relaxation (20 atoms, 36 k-points, spin-polarised, 6 steps): 24 s on 4 vCPUs (Intel Xeon 6975P-C).", "PBEsol+U single point with band energies, 2 runs (20 atoms, 180 k-points, spin-polarised): 25 s (bands at 32 k-points) and 46 s (bands at 73 k-points) on 4 vCPUs (Intel Xeon).", "PBEsol+U DFPT permittivity and Born charges with their ground state (20 atoms, 72 k-points, 288-point k-mesh for the field's response in a reduced basis, spin-polarised): 3.6 min on 16 vCPUs (Intel Xeon).", "phonopy, phonon spectrum and thermal properties from given force constants (20 atoms): 4 s on 4 vCPUs (AMD EPYC).", "phonopy, phonon density of states from given force constants (20 atoms): 2 s on 4 vCPUs (Intel Xeon).", "phonopy, phonon dispersion from given force constants (20 atoms): 2 s on 4 vCPUs (Intel Xeon).", "Together these used 33 vCPU-hours."]}}